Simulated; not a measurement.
{"material": "amorphous SiO₂/largely crystalline HfO₂ with an oxide layer of 75% Dy and 25% Sc", "family": "dipole layers between amorphous silica and largely crystalline hafnia", "design": {"dopant": "Sc", "codopant": "Dy", "share": 75}, "added_cations_1e14_per_cm2": {"Dy": 5.44, "Sc": 1.81}, "method": "Learned potentials made this structure. NEP89 quenched the two films, and PET-MAD relaxed them, and then, with every mass set to 25 u, melted the middle of the stack at 5000 K, held it at 3200 K for 4.5 ps, cooled it to 1400 K in 9 ps and then to 100 K, and relaxed it. r²SCAN in our DFT code at 500 eV (PAW, Γ point, dipole correction) then relaxed it for up to 12 steps, towards 0.12 eV/Å. Atoms tagged 0 stayed where the potentials put them, and those tagged 2 moved as one body. The undoped stacks' and crystalline oxides' values were calculated beforehand in our DFT code, with the same PAW files. A threshold shift is the vacuum step of a blank, which is the same stack with a layer of HfO₂, less this stack's. The learned potential is poor for open 4f shells, so it melted Y in place of Dy, and only the DFT relaxation tells the two apart. There Dy is trivalent, with its 4f electrons held in the core, so their levels are left out of the gap.", "check_against_measurements": "This method missed its check: for six elements, differences between mean shifts were 0.32 V off, where 0.25 was allowed and predicting no change gives 0.44. That supports a large change's direction, and not its size. The other quantities are unchecked. Measured with Dy alone, in other stacks: about −0.25 V from a 1 nm cap, of which an unknown share reached the interface (Van Elshocht et al., Journal of Vacuum Science and Technology B 27, 209, 2009). Measured with Sc alone, in other stacks: −0.05 V for a whole film of its oxide, with fixed charge taken out (Adachi et al., ECS Transactions 11(4), 157, 2007).", "limits": "There is no silicon channel, gate metal or fixed charge, and the layer was put at the interface by hand. The potentials have no explicit long-range electrostatics. PET-MAD's energies favour large dipoles more than r²SCAN's do, so it probably exaggerates differences between layers. The slab's free faces can set its gap. The melt's height is fixed by an assumed volume for each oxide, which the added thickness mostly repeats.", "note": "This is one small glass. Its step scatters from glass to glass by 0.6 to 1.2 V, depending on the layer, so only the mean of many is a prediction. A state's shares are as our DFT code divides it among the atoms, and another division would give other shares.", "caution": "Some of these results are doubtful; see the notes after them.", "zero_of_the_shifts": "The blank only adds HfO₂ to HfO₂, which should shift nothing, yet its vacuum step lies 0.26 ± 0.05 V from that of the stack with no layer, for an unknown cause. So the zero of these shifts is unsure by about that much, and those from the blank were mostly more negative than the measured ones.", "threshold_shift_of_all_cells_V": {"mean": -0.432, "standard_error": 0.078, "cells": 127, "mean_from_the_stack_with_no_layer": -0.169}, "r2SCAN": {"vacuum_step_hafnia_less_silica_eV": -0.803, "slab_gap_eV": 3.862, "highest_filled_state_shares": {"O": 0.96, "Si": 0.0, "Hf": 0.04, "Dy": 0.0, "Sc": 0.0}, "lowest_empty_state_shares": {"O": 0.49, "Si": 0.01, "Hf": 0.22, "Dy": 0.1, "Sc": 0.19}, "threshold_shift_V": -0.756, "largest_force_left_eV_per_angstrom": 0.082, "dopants": {"Dy": {"effective_coordination_number": 4.87, "oxygen_bond_angstrom": 2.243, "share_of_its_oxygens_on_Si": 0.48, "share_of_its_oxygens_on_Hf": 0.44}, "Sc": {"effective_coordination_number": 4.45, "oxygen_bond_angstrom": 2.048, "share_of_its_oxygens_on_Si": 0.22, "share_of_its_oxygens_on_Hf": 0.56}}, "Si_O_Si_bridges": 42, "oxygens_on_one_Si": 12, "O_O_bonds": 0}, "structure_from_the_learned_potentials": {"cell_angstrom": [10.5, 10.5, 29.0], "elements": "O O Si O O O O Si Si O O Si O O O Si O O Si Si Si O O Si O O O Si O O Si Si O O O O O Si Si O O O Si Si O O Si O O Si O O O O O O O O O Si O Si Si O O O O Si Si O O Si O Hf O Hf O Hf Hf O O Hf Hf O O O O Hf O O O O O O O Hf O Hf O Hf O Hf O O Hf O O Hf O O O Hf O Hf O O O O O Hf O O O Hf O O O O Hf Hf O Hf Hf Hf O O O Hf O O O O O Hf O O O O Dy Dy Dy O O Sc O Sc Dy Dy Dy O O O O O", "tags": "01110100010100111001001000001100110001001010111011101010000110101111011111221112112122221122211211111212211122222222111112111212122112122221122211111111111111111111", "positions_angstrom": [[2.293, 9.936, 7.121], [7.986, 0.525, 9.64], [4.876, 8.99, 10.773], [2.621, 5.628, 10.584], [10.026, 10.475, 7.326], [8.735, 2.45, 13.893], [7.614, 9.796, 6.017], [3.198, 8.731, 6.526], [0.568, 2.601, 8.594], [1.612, 2.999, 12.541], [9.346, 1.275, 5.229], [3.703, 0.875, 14.33], [1.461, 1.271, 8.602], [9.196, 4.045, 5.361], [3.885, 1.764, 12.991], [6.892, 6.94, 9.422], [8.576, 7.27, 12.348], [6.15, 9.936, 8.173], [1.002, 10.329, 8.02], [7.775, 3.184, 12.831], [3.392, 6.002, 7.403], [3.493, 7.612, 7.679], [8.503, 4.638, 12.576], [0.441, 7.893, 5.726], [5.853, 1.203, 6.211], [0.282, 7.858, 7.368], [1.754, 5.787, 7.469], [6.083, 5.442, 6.668], [8.146, 7.951, 9.383], [5.647, 10.453, 10.621], [0.398, 6.431, 8.178], [9.341, 2.633, 6.15], [7.323, 5.747, 10.475], [3.564, 3.171, 10.644], [2.081, 8.043, 5.454], [0.166, 2.857, 7.052], [4.703, 9.292, 6.045], [2.931, 4.3, 9.667], [6.062, 10.117, 6.556], [10.09, 9.16, 5.145], [3.919, 4.388, 12.877], [6.029, 2.026, 8.672], [5.354, 4.771, 13.522], [9.2, 10.286, 5.921], [0.86, 9.424, 9.42], [1.48, 3.787, 9.168], [2.075, 9.398, 10.58], [9.614, 5.577, 7.582], [1.99, 0.156, 11.496], [3.2, 3.044, 12.244], [9.759, 2.524, 9.558], [6.267, 6.156, 8.111], [9.61, 5.639, 15.053], [4.55, 5.86, 6.202], [3.502, 9.169, 9.9], [10.116, 6.56, 5.214], [7.469, 5.895, 5.895], [5.995, 3.833, 6.672], [8.076, 2.392, 7.13], [6.387, 0.544, 9.317], [4.564, 8.677, 12.306], [9.087, 5.544, 6.006], [8.843, 1.604, 10.512], [3.85, 4.76, 8.372], [3.738, 7.575, 16.184], [9.684, 0.617, 11.439], [5.658, 7.756, 10.1], [1.33, 6.435, 11.122], [6.465, 2.39, 7.154], [7.764, 2.451, 11.389], [0.33, 6.556, 9.793], [7.673, 5.973, 12.033], [6.068, 4.565, 20.081], [8.27, 0.571, 19.738], [4.693, 0.549, 21.846], [8.185, 1.811, 23.424], [1.665, 8.017, 11.432], [1.17, 5.481, 19.479], [3.695, 5.18, 16.488], [6.431, 2.962, 23.853], [1.996, 4.36, 15.703], [4.809, 1.378, 16.838], [9.931, 4.396, 22.322], [9.97, 4.666, 20.221], [4.692, 5.798, 21.84], [9.938, 0.52, 23.799], [1.181, 0.554, 21.841], [4.687, 7.058, 23.422], [10.106, 1.604, 19.763], [4.842, 7.89, 19.391], [9.94, 8.211, 23.851], [8.188, 8.527, 22.038], [4.69, 8.525, 22.033], [6.621, 9.913, 20.163], [2.591, 10.201, 14.171], [4.686, 1.811, 23.424], [5.132, 1.714, 18.927], [4.762, 10.393, 19.632], [0.666, 5.923, 12.496], [4.61, 5.961, 19.772], [4.352, 3.453, 17.265], [1.182, 1.811, 23.423], [1.053, 9.264, 17.964], [1.182, 3.278, 22.032], [1.184, 7.062, 23.418], [7.676, 2.398, 19.251], [10.034, 8.15, 16.124], [6.244, 3.618, 18.308], [6.441, 0.52, 23.796], [4.685, 3.272, 22.03], [2.934, 5.769, 23.784], [9.938, 9.648, 22.325], [8.18, 5.804, 21.841], [2.933, 4.392, 22.319], [8.182, 3.277, 22.034], [1.176, 5.802, 21.838], [0.924, 3.972, 18.244], [2.969, 4.858, 20.18], [0.006, 6.74, 18.191], [1.586, 7.668, 16.812], [9.804, 9.566, 19.951], [2.935, 8.209, 23.85], [2.043, 1.35, 18.137], [1.448, 2.582, 16.628], [6.627, 2.192, 16.633], [6.436, 5.769, 23.798], [1.588, 7.377, 14.809], [6.435, 8.21, 23.855], [1.172, 0.228, 19.475], [6.44, 9.644, 22.327], [8.193, 0.553, 21.843], [9.483, 3.321, 18.844], [9.443, 8.712, 17.972], [6.434, 4.396, 22.324], [5.325, 5.676, 17.846], [9.932, 2.962, 23.851], [2.935, 0.519, 23.792], [8.187, 7.058, 23.426], [2.934, 2.96, 23.85], [8.457, 10.433, 17.722], [2.88, 9.922, 20.194], [1.187, 8.528, 22.028], [9.931, 5.77, 23.794], [2.938, 9.644, 22.325], [7.817, 7.562, 17.54], [4.983, 5.356, 14.982], [9.892, 2.398, 17.096], [6.3, 3.435, 13.46], [3.44, 8.226, 14.015], [8.516, 1.462, 15.883], [9.333, 8.9, 10.923], [10.168, 9.212, 13.163], [8.083, 4.476, 17.746], [8.987, 6.034, 16.841], [2.538, 6.24, 17.984], [10.198, 7.454, 14.0], [5.593, 7.94, 17.414], [0.7, 0.641, 13.092], [0.262, 4.123, 13.894], [3.184, 1.795, 15.613], [4.832, 10.005, 17.652], [0.532, 1.968, 14.946], [6.231, 5.951, 12.827], [5.066, 0.308, 15.006]]}, "structure_after_r2SCAN": {"cell_angstrom": [10.5, 10.5, 29.0], "elements": "O O Si O O O O Si Si O O Si O O O Si O O Si Si Si O O Si O O O Si O O Si Si O O O O O Si Si O O O Si Si O O Si O O Si O O O O O O O O O Si O Si Si O O O O Si Si O O Si O Hf O Hf O Hf Hf O O Hf Hf O O O O Hf O O O O O O O Hf O Hf O Hf O Hf O O Hf O O Hf O O O Hf O Hf O O O O O Hf O O O Hf O O O O Hf Hf O Hf Hf Hf O O O Hf O O O O O Hf O O O O Dy Dy Dy O O Sc O Sc Dy Dy Dy O O O O O", "tags": "01110100010100111001001000001100110001001010111011101010000110101111011111221112112122221122211211111212211122222222111112111212122112122221122211111111111111111111", "positions_angstrom": [[2.293, 9.936, 7.121], [8.026, 0.562, 9.65], [4.99, 9.022, 10.712], [2.667, 5.578, 10.577], [10.026, 10.475, 7.326], [9.043, 2.673, 13.759], [7.614, 9.796, 6.017], [3.198, 8.731, 6.526], [0.568, 2.601, 8.594], [1.726, 2.95, 12.627], [9.346, 1.275, 5.229], [3.889, 0.771, 14.157], [1.461, 1.271, 8.602], [9.196, 4.045, 5.361], [4.022, 1.658, 12.805], [7.003, 6.999, 9.314], [8.58, 7.416, 12.223], [6.15, 9.936, 8.173], [1.002, 10.329, 8.02], [7.928, 3.345, 12.803], [3.392, 6.002, 7.403], [3.493, 7.612, 7.679], [8.613, 4.78, 12.442], [0.441, 7.893, 5.726], [5.853, 1.203, 6.211], [0.282, 7.858, 7.368], [1.754, 5.787, 7.469], [6.083, 5.442, 6.668], [8.246, 8.006, 9.194], [5.721, 10.498, 10.62], [0.398, 6.431, 8.178], [9.341, 2.633, 6.15], [7.487, 5.806, 10.329], [3.544, 3.09, 10.564], [2.081, 8.043, 5.454], [0.166, 2.857, 7.052], [4.703, 9.292, 6.045], [2.935, 4.263, 9.643], [6.062, 10.117, 6.556], [10.09, 9.16, 5.145], [4.085, 4.288, 12.738], [6.029, 2.026, 8.672], [5.439, 4.864, 13.384], [9.2, 10.286, 5.921], [0.926, 9.403, 9.415], [1.469, 3.8, 9.151], [2.2, 9.392, 10.528], [9.614, 5.577, 7.582], [2.103, 0.179, 11.394], [3.289, 2.959, 12.183], [9.753, 2.574, 9.546], [6.267, 6.156, 8.111], [9.6, 5.814, 14.864], [4.55, 5.86, 6.202], [3.623, 9.2, 9.822], [10.116, 6.56, 5.214], [7.469, 5.895, 5.895], [5.995, 3.833, 6.672], [8.076, 2.392, 7.13], [6.425, 0.56, 9.301], [4.744, 8.701, 12.241], [9.087, 5.544, 6.006], [8.856, 1.672, 10.532], [3.85, 4.76, 8.372], [3.776, 7.9, 15.983], [9.727, 0.711, 11.451], [5.805, 7.814, 10.042], [1.416, 6.463, 11.07], [6.465, 2.39, 7.154], [7.78, 2.526, 11.408], [0.386, 6.608, 9.784], [7.758, 6.077, 11.887], [6.264, 4.764, 19.839], [8.449, 0.779, 19.504], [4.88, 0.786, 21.602], [8.372, 2.048, 23.181], [1.948, 7.979, 11.388], [1.344, 5.629, 19.216], [3.717, 5.245, 16.269], [6.618, 3.199, 23.61], [2.068, 4.288, 15.452], [5.057, 1.527, 16.549], [10.119, 4.634, 22.079], [10.127, 4.88, 19.966], [4.88, 6.036, 21.597], [10.126, 0.758, 23.555], [1.369, 0.791, 21.598], [4.874, 7.296, 23.178], [10.293, 1.794, 19.399], [5.037, 8.085, 19.112], [10.128, 8.449, 23.608], [8.376, 8.764, 21.795], [4.877, 8.763, 21.79], [6.796, 10.15, 19.928], [2.81, 10.069, 14.019], [4.873, 2.048, 23.181], [5.3, 1.927, 18.668], [4.943, 10.608, 19.382], [0.705, 5.975, 12.417], [4.843, 6.169, 19.546], [4.519, 3.567, 16.898], [1.37, 2.049, 23.18], [1.195, 9.431, 17.794], [1.369, 3.515, 21.788], [1.372, 7.299, 23.175], [7.863, 2.598, 19.02], [10.206, 8.403, 15.881], [6.403, 3.777, 18.068], [6.629, 0.758, 23.553], [4.872, 3.51, 21.786], [3.122, 6.006, 23.54], [10.125, 9.886, 22.082], [8.368, 6.042, 21.598], [3.121, 4.629, 22.076], [8.37, 3.514, 21.79], [1.364, 6.039, 21.595], [1.19, 4.029, 18.125], [3.175, 5.126, 19.924], [0.118, 6.9, 17.95], [1.748, 7.876, 16.567], [9.967, 9.77, 19.76], [3.123, 8.446, 23.606], [2.254, 1.467, 17.971], [1.581, 2.533, 16.435], [6.863, 2.366, 16.428], [6.623, 6.006, 23.554], [1.648, 7.235, 14.657], [6.623, 8.448, 23.612], [1.345, 0.373, 19.293], [6.628, 9.881, 22.084], [8.38, 0.791, 21.6], [9.656, 3.546, 18.585], [9.619, 8.89, 17.765], [6.621, 4.633, 22.081], [5.371, 5.828, 17.566], [10.12, 3.2, 23.608], [3.123, 0.757, 23.548], [8.374, 7.296, 23.182], [3.122, 3.198, 23.606], [8.699, 10.655, 17.51], [3.078, 10.106, 19.973], [1.375, 8.766, 21.784], [10.119, 6.007, 23.55], [3.126, 9.882, 22.081], [7.948, 7.811, 17.283], [4.854, 5.691, 14.668], [10.007, 3.048, 16.64], [6.503, 3.618, 13.556], [3.506, 8.014, 13.773], [8.834, 1.582, 15.717], [9.353, 9.019, 10.804], [10.391, 9.181, 12.849], [8.168, 4.735, 17.615], [9.062, 6.222, 16.678], [2.59, 6.347, 17.633], [10.265, 7.546, 13.879], [5.705, 8.121, 17.109], [0.846, 0.614, 13.035], [0.352, 4.31, 13.839], [3.32, 1.755, 15.38], [5.082, 10.193, 17.43], [0.559, 1.374, 15.145], [6.284, 6.002, 12.606], [5.322, 0.396, 14.801]]}, "notes_on_the_results": {"known_limit": "Where our DFT code holds a lanthanide's 4f shell in the core, it uses pslibrary's PAW files with an added f projector. That projector was set by agreement with VASP, so a repeat in VASP isn't wholly independent. "}, "run_times": ["melt and quench of 2 cells with the learned potential PET-MAD, 64 runs (164 atoms): 2,870 to 5,125 s each on 4 vCPUs (AMD EPYC).", "r²SCAN relaxation in our DFT code, 128 runs (164 atoms): 122 to 1,159 s each on 16 vCPUs (AMD EPYC, Intel Xeon).", "HSE06 single point in our DFT code, 4 runs (164 atoms): 461 to 818 s each on 16 vCPUs (AMD EPYC, Intel Xeon)."]}